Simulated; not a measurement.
{"formula": "Ca4Ga3Sn", "space_group": "Pmm2", "property": "electric field gradients and quadrupole couplings", "method": {"name": "r²SCAN", "program": "dft", "known_error": "In our tests on 74 crystals, 83 quadrupole couplings of various elements lay typically 10% from the measured ones, and within 25% four times in five, though small ones can be far off."}, "notes": ["The gradients are for atoms at rest. Vzz is the tensor's principal value of largest size. A coupling is the size of eQVzz/h, for the isotope's tabulated quadrupole moment Q (Stone, IAEA, INDC(NDS)-0833, 2021). A site's number counts its element's sites in the structure's order.", "Spin–orbit coupling is left out, which can move the gradients at and beside Sn. In our tests it moved some heavy elements' by next to nothing, and Bi's in Bi₂Se₃ by over half."], "caution": "Some of these results are doubtful; see the notes after them.", "values": {"sites": {"Ca1": {"Vzz_1e21_V_per_m2": -0.54, "asymmetry": 0.32, "isotope": "43Ca", "quadrupole_coupling_size_MHz": 0.533, "highest_NQR_line_MHz": 0.113}, "Ca2": {"Vzz_1e21_V_per_m2": -0.59, "asymmetry": 0.63, "isotope": "43Ca", "quadrupole_coupling_size_MHz": 0.579, "highest_NQR_line_MHz": 0.119}, "Ca3": {"Vzz_1e21_V_per_m2": 0.8, "asymmetry": 0.33, "isotope": "43Ca", "quadrupole_coupling_size_MHz": 0.79, "highest_NQR_line_MHz": 0.167}, "Ca4": {"Vzz_1e21_V_per_m2": 0.33, "asymmetry": 0.86, "isotope": "43Ca", "quadrupole_coupling_size_MHz": 0.323, "highest_NQR_line_MHz": 0.064}, "Ga1": {"Vzz_1e21_V_per_m2": -3.35, "asymmetry": 0.02, "Vzz_axis": "along a", "isotope": "69Ga", "quadrupole_coupling_size_MHz": 13.9, "highest_NQR_line_MHz": 6.93}, "Ga2": {"Vzz_1e21_V_per_m2": -2.13, "asymmetry": 0.2, "Vzz_axis": "along c", "isotope": "69Ga", "quadrupole_coupling_size_MHz": 8.8, "highest_NQR_line_MHz": 4.43}, "Ga3": {"Vzz_1e21_V_per_m2": -3.43, "asymmetry": 0.09, "Vzz_axis": "along a", "isotope": "69Ga", "quadrupole_coupling_size_MHz": 14.2, "highest_NQR_line_MHz": 7.09}, "Sn": {"Vzz_1e21_V_per_m2": -7.15, "asymmetry": 0.48}}}, "structure": {"cell": {"a": 4.314, "b": 4.543, "c": 11.187}, "sites": [["Ca", "1a", 0, 0, 0], ["Ca", "1b", 0, 0.5, 0.495], ["Ca", "1c", 0.5, 0, 0.7108], ["Ca", "1d", 0.5, 0.5, 0.2214], ["Ga", "1a", 0, 0, 0.2949], ["Ga", "1b", 0, 0.5, 0.7773], ["Ga", "1c", 0.5, 0, 0.4191], ["Sn", "1d", 0.5, 0.5, 0.9287]], "relaxed_in": "r²SCAN", "starting_structure": "a calculated one from the Alexandria database"}, "ground_state": {"method": "r²SCAN", "program": "dft", "energy_above_hull_meV_per_atom": 45, "magnetic_order": "none"}, "notes_on_the_results": {"notes": ["By Löwdin's projections, Ga1's p orbital along the axis of Vzz holds 0.80 electrons, and the two across it 0.91 each on average; Ga2's p orbital along the axis of Vzz holds 0.90 electrons, and the two across it 0.83 each on average; Ga3's p orbital along the axis of Vzz holds 0.80 electrons, and the two across it 0.90 each on average. These counts move charge from anions to cations, so they compare only between sites with like neighbours, and to about 0.03 electron. In our tests an imbalance of under 0.2 electron followed the gradient poorly.", "At Ca1, Ca2, Ca3, Ca4 and Sn, a coarser mesh of k-points may change the gradient by up to a quarter, or by 0.04 × 10²¹ V/m² where it is small.", "Where the asymmetry is near 1, Vzz's sign and axis say little."]}, "run_times": {"this_property": ["r²SCAN single point with electric field gradients, 2 runs (8 atoms): 17 s (800 k-points) and 29 s (1,820 k-points) on 16 vCPUs (AMD EPYC).", "r²SCAN single point (8 atoms, 384 k-points): 42 s on 4 vCPUs (AMD EPYC).", "Together these used 15 vCPU-minutes."]}}